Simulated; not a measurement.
{"formula": "BaRh2In5", "space_group": "Immm", "property": "Bader charges", "method": {"name": "r²SCAN, with Bader's analysis of the density", "program": "our DFT code", "known_error": "In our tests on over 100 crystals, our DFT code's and VASP's mean charges of an element differed by 0.01 e in the median, and by about 0.3 e at most, in perchlorates, where our DFT code's match a calculation with all the electrons."}, "notes": ["Sites are numbered by element in the order of the structure's list, and are given only where an element's atoms differ by 0.05 e or more.", "A Bader charge is not an oxidation state: in a salt it's usually smaller, and in an alloy it also counts how the atoms share the space.", "Our own script averages the atoms' charges, and gives any maximum of the density on a bond between two like atoms of a non-metal or metalloid to those atoms.", "Electrons between the atoms, as in an electride, count as an atom's unless the density has a maximum there."], "values": {"mean_charges_e": {"Ba": 1.26, "Rh": -1.03, "In": 0.16}, "charges_of_unlike_sites_e": {"In1": 0.22, "In2": 0.15}, "mean_basin_volumes_Å3": {"Ba": 28.5, "Rh": 23.4, "In": 23.6}}, "structure": {"cell": {"a": 4.42, "b": 7.799, "c": 11.217}, "sites": [["Ba", "2a", 0, 0, 0], ["Rh", "4j", 0.5, 0, 0.2708], ["In", "2d", 0.5, 0, 0.5], ["In", "8l", 0, 0.1969, 0.3415]], "relaxed_in": "r²SCAN", "starting_structure": "a calculated one from the Alexandria database"}, "ground_state": {"method": "r²SCAN", "program": "our DFT code", "energy_above_hull_meV_per_atom": 23, "magnetic_order": "none"}, "run_times": {"this_property": ["Our DFT code, r²SCAN single point with Bader charges (8 atoms, 540 k-points): 37 s on 4 vCPUs (AMD EPYC)."]}}